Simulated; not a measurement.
{"formula": "ErMoO4Br", "space_group": "P-1", "property": "band gap under pressure", "method": {"name": "r²SCAN, from cells of slightly less and more volume with the shape and atoms relaxed, at 0 K", "program": "our DFT code", "known_error": "In our tests of r²SCAN on nine mostly stiff crystals without moments, the gap's dE/d ln V was on average 1.0 eV from the measured one and its dE/dP 7 meV per GPa, though a soft crystal's error per GPa can be many times that; none of those tests used our PAW files with 4f in the core."}, "notes": ["The remaining notes are on the crystal's structure and ground state.", "Er is calculated as trivalent, with its 4f electrons held in the core, so their moment and levels are left out. Its PAW file is pslibrary's, regenerated with an added f projector that was set by agreement with VASP.", "The gap in r²SCAN is usually too narrow, but the 4f levels that are left out, above all Pr's and Tb's, can really lie inside a wide gap, and make the real one narrower still."], "caution": "Some of these results are doubtful; see the notes after them.", "values": {"gap_slope_with_pressure_meV_per_GPa": null, "gap_slope_with_log_volume_eV": null, "least_direct_gap_slope_with_log_volume_eV": null, "hydrostatic_bulk_modulus_GPa": 55.9}, "structure": {"cell": {"a": 6.906, "b": 7.174, "c": 10.743, "alpha": 102.63, "beta": 107.96, "gamma": 95.22}, "sites": [["Er", "2i", 0.1217, 0.3353, 0.2341], ["Er", "2i", 0.1668, 0.0998, 0.7314], ["Mo", "2i", 0.2251, 0.817, 0.1335], ["Mo", "2i", 0.2713, 0.5849, 0.6264], ["O", "2i", 0.0898, 0.0095, 0.1841], ["O", "2i", 0.1483, 0.6289, 0.1988], ["O", "2i", 0.1562, 0.7781, 0.703], ["O", "2i", 0.1544, 0.7364, 0.9576], ["O", "2i", 0.1668, 0.5033, 0.4483], ["O", "2i", 0.2288, 0.393, 0.697], ["O", "2i", 0.463, 0.3458, 0.3318], ["O", "2i", 0.5071, 0.1088, 0.796], ["Br", "2i", 0.2363, -0.0072, 0.478], ["Br", "2i", 0.314, 0.2801, 0.0169]], "relaxed_in": "r²SCAN", "starting_structure": "a calculated one from the Materials Project"}, "ground_state": {"method": "r²SCAN", "program": "our DFT code", "energy_above_hull_meV_per_atom": 0, "band_gap_eV": 2.26, "magnetic_order_without_4f_moments": "none"}, "notes_on_the_results": {"notes": ["With 2% less and more volume (steps of 0.02 in ln V), and the shape and atoms relaxed, the pressure changes by +1.08 and −1.15 GPa, which is a bulk modulus of 55.9 GPa. Each 1% of volume changes a by 0.42%, b by 0.32% and c by 0.30%, and the angles too.", "The r²SCAN gap changes by −39 meV when squeezed and by +30 meV when stretched. Those make no single slope. The squeezed side alone gives a dE/d ln V of 1.93 eV and the stretched side 1.51, and neither counts as a result.", "The least direct gap changes by −39 meV when squeezed and by +28 meV when stretched. Those make no single slope. The squeezed side alone gives a dE/d ln V of 1.93 eV and the stretched side 1.42, and neither counts as a result.", "The remaining notes are on the crystal's structure and ground state.", "Learned potentials relaxed some other structures of this formula and put them higher, and DFT didn't calculate them, so one may still be lower."]}, "run_times": {"this_property": ["Our DFT code, r²SCAN relaxation in a fixed cell, 11 runs (28 atoms, 84 k-points): from 33 s (5 steps) to 3.0 min (6 steps) on 16 vCPUs, summing to 16 min.", "Our DFT code, r²SCAN single point with band energies, 3 runs (28 atoms, 24 k-points, bands at 54 k-points): 11 to 29 s each on 16 vCPUs, summing to 66 s.", "Together these used 4.6 vCPU-hours."]}}